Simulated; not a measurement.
{"formula": "Ta", "space_group": "Im-3m", "property": "phonon-limited electrical resistivity", "method": {"name": "Harmonic phonons and their coupling to the electrons by linear response in r²SCAN, without spin–orbit coupling, and then the Boltzmann equation, whose result our own script scales to the converged plasma energy", "program": "dft", "known_error": "In our tests it gave 0.8 to 1.4 times the measured resistivities of 15 elements, and over twice that of Cd."}, "notes": ["The mesh of phonons stands for a supercell 14 Å wide. The electrons' smearing of 0.4 eV, with which the phonons were calculated, can hide a weak charge-density wave.", "The wire is a square one, whose walls scatter every electron diffusely.", "Spin–orbit coupling is left out, which may matter with Ta.", "In our tests on 20 superconductors, λ in r²SCAN was typically 1.5 times the value inferred from experiment.", "The remaining notes are on the crystal's structure and ground state.", "A real form can lie above another if it is made at high pressure or temperature. DFT can also misrank two forms, as r²SCAN puts rutile above anatase, and hcp Co above bcc."], "caution": "Some of these results are doubtful; see the notes after them.", "values": {"resistivity_300K_microohm_cm": 14, "resistivity_rise_300K_percent_per_K": 0.35, "resistivity_77K_microohm_cm": 2.7, "resistivity_of_8nm_wire_along_best_of_three_axes_300K_microohm_cm": 20, "current_weighted_mean_free_path_300K_nm": 3.4, "drude_lifetime_300K_fs": 4.4, "electronic_thermal_conductivity_by_wiedemann_franz_300K_W_per_m_K": 51, "plasma_energy_eV": 8.9, "root_mean_square_fermi_speed_1e6_m_per_s": 0.67, "states_of_both_spins_at_fermi_level_per_eV_per_atom": 1.22, "electron_phonon_coupling_lambda": 1.02, "transport_electron_phonon_coupling": 0.98, "phonon_energy_below_which_half_of_the_transport_coupling_lies_meV": 13}, "measured": ["The measured resistivity is 12.6 μΩ cm, the value for large thicknesses, at 294 K, on a single-crystal film (Guan, thesis, 2013).", "A measured resistivity includes scattering by defects, and in a magnet by spins.", "Measured: electron–phonon coupling constant 0.7 (tunnelling).", "Measured: electron–phonon coupling constant 0.78 (inversion of superconducting tunnelling spectra).", "Measured: electron–phonon coupling constant 0.65.", "Measured: plasma energy 6.2 eV.", "Measured: resistivity 12.5 μΩ cm.", "Measured: resistivity 12.4 μΩ cm (bcc, 291 K).", "Measured: resistivity 13.4 μΩ cm (293 K)."], "structure": {"cell": {"a": 3.305}, "sites": [["Ta", "2a", 0, 0, 0]], "relaxed_in": "r²SCAN", "starting_structure": "a measured one from the Crystallography Open Database"}, "ground_state": {"method": "r²SCAN", "program": "dft", "energy_above_hull_meV_per_atom": 9, "magnetic_order": "none"}, "notes_on_the_results": {"notes": ["In μΩ cm, the resistivity is 1207 times the transport coupling, λ_tr, over the square of the plasma energy in eV, times 0.98 for how fully 300 K excites the phonons, and times 0.97 for the rest: the current favours the states that scatter least, and the bands change within kT of the Fermi level. The rise with temperature and the value at 77 K are by Ziman's formula, which at 77 K lay 10 to 80% above the full Boltzmann equation in our tests.", "The mean free path isn't scaled to the converged plasma energy, and its convergence with the mesh for the Fermi surface wasn't checked. With an eighth of the points on the mesh for the Fermi surface, the resistivity comes out 2% higher, and the wire's differs by 1%. The full mesh's density of states is within 3% of the converged one. The phonons' own mesh wasn't refined. The phonons were calculated directly at none of the wavevectors that would double the primitive cell, so an instability there could be missed.", "The remaining notes are on the crystal's structure and ground state.", "The crystal lies 9 meV per atom above another structure of this formula, a measured one (COD 2105715) in space group P-42_1m."]}, "run_times": {"this_property": ["r²SCAN single point (1 atom, 8×8×8 k-mesh): 1 s on 4 vCPUs (AMD EPYC).", "r²SCAN relaxation, 2 runs (1 atom): 3 s (17×17×17 k-mesh, 2 steps) and 7 s (23×23×23 k-mesh, 4 steps) on 4 vCPUs (AMD EPYC).", "r²SCAN DFPT electron–phonon coupling with its ground state, Boltzmann resistivity and Eliashberg equations (1 atom, 15×15×15 k-mesh, 5×5×5 q-mesh, 42×42×42 fine k- and q-mesh): 8.3 min on 16 vCPUs (AMD EPYC).", "Together these used 2.2 vCPU-hours."]}}